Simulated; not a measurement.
{"formula": "ScVTe2O8", "space_group": "P2_1/c", "property": "band gap under pressure", "method": {"name": "r²SCAN+rVV10, from cells of slightly less and more volume with the shape and atoms relaxed, at 0 K", "program": "dft", "known_error": "In our tests of r²SCAN on nine mostly stiff crystals without moments, the gap's dE/d ln V was on average 1.0 eV from the measured one and its dE/dP 7 meV per GPa, though a soft crystal's error per GPa can be many times that."}, "notes": ["Its molecules, chains or layers are only weakly bound to one another, so the modulus, and any slope per GPa, is rough.", "The slopes leave out spin–orbit coupling, which can change them.", "The remaining notes are on the crystal's structure and ground state.", "In our tests on thirteen oxides of pentavalent V, the gap in r²SCAN was from 13% narrower than the measured one to 30% wider, and more often wider."], "structure": {"cell": {"a": 7.786, "b": 5.072, "c": 17.851, "beta": 112.03}, "sites": [["Sc", "4e", 0.0205, 0.2278, 0.1745], ["V", "4e", 0.2891, 0.2091, 0.4273], ["Te", "4e", 0.2059, 0.6551, 0.0663], ["Te", "4e", 0.3505, 0.7389, 0.2798], ["O", "4e", 0.0309, 0.0986, 0.5708], ["O", "4e", 0.1043, 0.0877, 0.904], ["O", "4e", 0.1152, 0.5641, 0.2521], ["O", "4e", 0.2426, 0.5656, 0.8614], ["O", "4e", 0.2621, 0.0359, 0.2156], ["O", "4e", 0.3424, 0.0926, 0.5295], ["O", "4e", 0.3633, 0.5705, 0.1763], ["O", "4e", 0.46, 0.1262, 0.919]], "relaxed_in": "r²SCAN+rVV10", "starting_structure": "a calculated one from the Materials Project"}, "values": {"gap_slope_with_pressure_meV_per_GPa": -73.5, "gap_slope_with_log_volume_eV": 3.45, "least_direct_gap_slope_with_log_volume_eV": 3.56, "hydrostatic_bulk_modulus_GPa": 46.9}, "ground_state": {"method": "r²SCAN+rVV10", "program": "dft", "energy_above_hull_meV_per_atom": 0, "band_gap_eV": 3.01, "band_gap_with_spin_orbit_eV": 3.0, "magnetic_order": "none"}, "notes_on_the_results": {"notes": ["With 2% less and more volume (steps of 0.02 in ln V), and the shape and atoms relaxed, the pressure changes by +1.01 and −0.86 GPa, which is a bulk modulus of 46.9 GPa. Each 1% of volume changes a by 0.51%, b by 0.24% and c by 0.19%, and the angles too.", "The r²SCAN+rVV10 gap changes by −72 meV when squeezed and by +66 meV when stretched, so dE/d ln V is 3.45 eV and dE/dP is −73.5 meV per GPa.", "The least direct gap changes by −74 meV when squeezed and by +68 meV when stretched, so its dE/d ln V is 3.56 eV and its dE/dP is −75.8 meV per GPa."]}, "run_times": {"this_property": ["r²SCAN+rVV10 relaxation in a fixed cell, 9 runs (48 atoms, 70 k-points): from 48 s (2 steps) to 2.1 min (9 steps) on 16 vCPUs, summing to 14 min.", "r²SCAN+rVV10 single point with band energies, 3 runs (48 atoms, 18 k-points): from 24 s (bands at 36 k-points) to 43 s (bands at 39 k-points) on 16 vCPUs, summing to 92 s.", "Together these used 4.1 vCPU-hours."]}}